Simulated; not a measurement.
{"formula": "ScTiCoIr", "space_group": "F-43m", "property": "orbital make-up of the electronic states", "method": {"name": "r²SCAN, with Löwdin's projections of the states", "program": "our DFT code", "known_error": "In our tests on 61 crystals, our DFT code and VASP agreed within 0.05 eV on a centre and 1 point on a share nine times in ten, but another choice of orbitals often changes a share by 10 to 60% of itself, and typically moves a centre by 0.1 eV, or by 0.3 for an early metal's d and 0.7 for a metal's p."}, "notes": ["Our DFT code projects the states on free atoms' orbitals, made orthogonal by Löwdin's method, and our own script averages over energy, so counts and shares are approximate.", "A shell's centre is the mean energy of the middle 80% of its filled states, over all its element's atoms, and its marks are the means around their 10% and 90% points. Its count includes its share of the bonds, so a formally empty shell has one too.", "Energies are from the Fermi level, and states are counted down to −12 eV, or −17 for Sc 3d and Ti 3d. A shell may have gaps between its marks, so its centre is a mean and needn't be a level. Weight in a distant band can pull a mark far out, and the centre too.", "Densities of states are of both spins, and are converged to about 5%, except beside narrow peaks and in dips. Those at the Fermi level are averaged over about 0.1 eV, so beside a steep edge they take in its tail.", "The rest of the states lies in shells that aren't named, such as most elements' outer s, or in no orbital, as between the atoms. Most metals' empty p shells aren't projected on, so their neighbours' counts and shares take in part of that weight.", "The d shell of Sc is wide enough to take in part of the neighbours' states, so its weight in the filled states and at the Fermi level can be too high.", "These states are calculated without spin–orbit coupling, which would split Ir 5d.", "The remaining notes are on the crystal's structure and ground state.", "r²SCAN puts the magnetic metals Cr, Fe and Co too low in energy beside many of their compounds, so one that has been made can seem unstable, most of all where that element is among its competing phases.", "r²SCAN can give a metal moments that are too large, or that the real one lacks, and can choose the wrong order."], "structure": {"cell": {"a": 6.241}, "sites": [["Sc", "4a", 0, 0, 0], ["Ti", "4b", 0.5, 0.5, 0.5], ["Co", "4c", 0.25, 0.25, 0.25], ["Ir", "4d", 0.75, 0.75, 0.75]], "relaxed_in": "r²SCAN", "starting_structure": "a calculated one from the Alexandria database"}, "values": {"filled_shells": {"Sc 3d": {"electrons_per_atom": 2.0, "centre_eV": -2.78, "lower_mark_eV": -4.8, "upper_mark_eV": -0.8}, "Ti 3d": {"electrons_per_atom": 2.8, "centre_eV": -2.47, "lower_mark_eV": -4.5, "upper_mark_eV": -0.6}, "Co 3d": {"electrons_per_atom": 7.8, "centre_eV": -2.31, "lower_mark_eV": -4.0, "upper_mark_eV": -1.3}, "Ir 5d": {"electrons_per_atom": 8.0, "centre_eV": -3.55, "lower_mark_eV": -4.6, "upper_mark_eV": -2.1}}, "states_at_the_fermi_level_per_eV_per_atom": 0.35, "mean_states_per_eV_per_atom_in_ranges_from_the_fermi_level": {"−1.5 to 0 eV": 0.67, "−0.3 to 0 eV": 0.35, "0 to 0.3 eV": 0.43, "0 to 1.5 eV": 1.15}, "shares_at_the_fermi_level_percent": {"Ti 3d": 43, "Sc 3d": 17, "Co 3d": 10, "Ir 5d": 6, "the rest": 24}, "states_at_the_fermi_level_per_eV_per_atom_of_its_element": {"Sc 3d": 0.24, "Ti 3d": 0.6, "Co 3d": 0.14, "Ir 5d": 0.081}}, "ground_state": {"method": "r²SCAN", "program": "our DFT code", "energy_above_hull_meV_per_atom": 32, "magnetic_order": "ferromagnetic"}, "notes_on_the_results": {"notes": ["Within 1.5 eV of the Fermi level the density of states, per eV and atom and averaged over about 0.1 eV, is highest (2.42) at +1.25 eV. Within 1.5 eV of the Fermi level it is lowest (0.33) at −0.05 eV."]}, "run_times": {"this_property": ["Our DFT code, r²SCAN single point with density of states (4 atoms, 10×10×10 k-mesh, 18×18×18 k-mesh for the density of states, spin-polarised): 42 s on 4 vCPUs (AMD EPYC)."]}}